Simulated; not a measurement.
{"formula": "Cd3SnBr8", "space_group": "R-3m", "property": "Mössbauer parameters", "of": {"nucleus": "119Sn"}, "method": {"name": "r²SCAN+rVV10", "program": "dft", "known_error": "In our tests its isomer shifts missed 27 measured ones by 0.12 mm/s on average, and its splittings were typically a quarter off, and too large for tin(II)."}, "notes": ["The parameters are for atoms at rest. Velocities are for the γ ray of 23.87 keV. The splitting has the sign of eQVzz, for the excited level's tabulated quadrupole moment Q of −132 mb (Stone, IAEA, INDC(NDS)-0833, 2021).", "The isomer shift is against CaSnO₃ or SnO₂, from the density at the nucleus by a straight line that is fitted to the measured shifts of 27 sites. How well it ranks similar crystals hasn't been tested.", "Spin–orbit coupling is left out, which can move the gradients at and beside Sn. In our tests it moved some heavy elements' by next to nothing, and Bi's in Bi₂Se₃ by over half.", "The remaining notes are on the crystal's structure and ground state.", "The gap of a halide in r²SCAN+rVV10 is typically 25 to 35% too narrow, by our tests."], "values": {"sites": {"Sn": {"isomer_shift_mm_per_s": 4.3, "quadrupole_splitting_mm_per_s": -0.18, "Vzz_1e21_V_per_m2": 2.14, "asymmetry": 0, "Vzz_axis": "along c"}}}, "structure": {"cell": {"a": 8.138, "c": 18.921}, "sites": [["Cd", "9d", 0.5, 0, 0.5], ["Sn", "3b", 0, 0, 0.5], ["Br", "6c", 0, 0, 0.2486], ["Br", "18h", 0.1572, 0.8428, 0.0822]], "relaxed_in": "r²SCAN+rVV10", "starting_structure": "a calculated one from the Alexandria database"}, "ground_state": {"method": "r²SCAN+rVV10", "program": "dft", "energy_above_hull_meV_per_atom": 26, "magnetic_order": "none"}, "notes_on_the_results": {"notes": ["By Löwdin's projections, Sn's valence shell holds 1.98 s and 1.51 p electrons, of which the p orbital along the axis of Vzz holds 0.47 electrons, and the two across it 0.52 each on average. These counts move charge from anions to cations, so they compare only between sites with like neighbours, and to about 0.03 electron. In our tests an imbalance of under 0.2 electron followed the gradient poorly. In a few test crystals an s electron was worth about +3.6 mm/s of shift, and a p electron −0.4.", "The remaining notes are on the crystal's structure and ground state.", "The crystal's relaxation began in space group C2/m with 12 atoms in the primitive cell, and ended within 0.03 Å of the higher symmetry of space group R-3m."]}, "run_times": {"this_property": ["r²SCAN+rVV10 single point with electric field gradients (12 atoms, 5×5×5 k-mesh): 27 s on 4 vCPUs (Intel Xeon).", "r²SCAN+rVV10 single point (12 atoms, 5×5×5 k-mesh): 33 s on 4 vCPUs (Intel Xeon).", "Together these used 4.0 vCPU-minutes."]}}